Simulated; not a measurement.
{"formula": "YSc2Ru", "space_group": "Cmcm", "property": "electric field gradients and quadrupole couplings", "method": {"name": "r²SCAN", "program": "dft", "known_error": "In our tests on 74 crystals, none a known magnet or with a U, 83 quadrupole couplings lay typically 10% from the measured ones, but small ones can be far off, and in four salts with nearly degenerate d orbitals Fe's Mössbauer splittings were mostly 1.6 to 3 times too large."}, "notes": ["The gradients are for atoms at rest. Vzz is the tensor's principal value of largest size. A coupling is the size of eQVzz/h, for the isotope's tabulated quadrupole moment Q (Stone, IAEA, INDC(NDS)-0833, 2021).", "The gradients are those of the magnetic state, whose order, uneven filling of the orbitals or slight distortion can give a site a gradient or an asymmetry that the structure's symmetry forbids. Where it makes a site's atoms differ, the largest is given. An NQR line leaves out the hyperfine field of that order, which would split it."], "caution": "Some of these results are doubtful; see the notes after them.", "values": {"sites": {"Y": {"Vzz_1e21_V_per_m2": 5.87, "asymmetry": 0.18}, "Sc": {"Vzz_1e21_V_per_m2": -1.06, "asymmetry": 0.87, "Vzz_axis": "at 49° to its shortest bond (to Ru)", "isotope": "45Sc", "quadrupole_coupling_size_MHz": 5.64, "highest_NQR_line_MHz": 1.11}, "Ru": {"Vzz_1e21_V_per_m2": 5.08, "asymmetry": 0.44, "isotope": "101Ru", "quadrupole_coupling_size_MHz": 56.5, "highest_NQR_line_MHz": 16.4}}}, "structure": {"cell": {"a": 3.818, "b": 11.448, "c": 8.463}, "sites": [["Y", "4c", 0, 0.0677, 0.25], ["Sc", "8f", 0, 0.3512, 0.0664], ["Ru", "4c", 0, 0.753, 0.25]], "relaxed_in": "r²SCAN", "starting_structure": "a calculated one from the Alexandria database"}, "ground_state": {"method": "r²SCAN", "program": "dft", "energy_above_hull_meV_per_atom": 58, "magnetic_order": "ferromagnetic", "kind_of_order_is_decided_in_this_method": false}, "notes_on_the_results": {"notes": ["At Y and Ru, a coarser mesh of k-points may change the gradient by up to a quarter, or by 0.04 × 10²¹ V/m² where it is small.", "Where the asymmetry is near 1, Vzz's sign and axis say little.", "The remaining notes are on the crystal's structure and ground state.", "The magnetic order is undecided, since a rougher run with opposed spins, which are slight within the atomic spheres, ended near or below parallel spins and wasn't followed up. DFT often gives a metal weak moments that the real one lacks, so this one's may not be real."]}, "run_times": {"this_property": ["r²SCAN single point with electric field gradients, 2 runs (8 atoms, spin-polarised): 53 s (960 k-points) and 96 s (2,100 k-points) on 16 vCPUs (AMD EPYC)."]}}